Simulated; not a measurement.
{"formula": "Bi2ZnFeO6", "space_group": "R3", "property": "effective masses", "method": {"name": "r²SCAN+U without spin–orbit coupling or phonons, as the bare bands' conductivity masses, averaged over each edge's carriers at 300 K", "program": "The DFT code and BoltzTraP2 26.3.1"}, "notes": ["A carrier's mass is the harmonic mean over directions.", "The distance to the next band is the least at one k-point, among the states within 0.1 eV of the edge.", "The masses are averaged over magnetic domains.", "The moments are held in their order, which a real crystal may have lost at 300 K. Another order, even of nearly the same energy, can halve or double a heavy mass.", "These masses can depend strongly on the U, and with the same U two codes differed by a quarter in one of our tests. Real carriers in such a crystal may hop as small polarons, which are left out.", "The remaining notes are on the crystal's structure and ground state.", "In our tests on oxides, the gap in r²SCAN with a U missed measured ones by 0.5 eV on average, and was about as often too wide as too narrow.", "r²SCAN+U can choose the wrong magnetic order, or give one to a crystal that really has none."], "caution": "Some of these results are doubtful; see the notes after them.", "values": {"electron_mass_mₑ": 4.3, "electron_masses_by_direction_mₑ": {"in the ab plane": 3.8, "along c": 5.9}, "electron_density_of_states_mass_mₑ": 4.8, "effective_density_of_conduction_states_at_300_K_per_cm3": 2.7e+20, "distance_to_the_next_conduction_band_of_its_spin_eV": 2.11, "hole_mass_mₑ": 3.2, "hole_masses_by_direction_mₑ": {"in the ab plane": 2.7, "along c": 4.9}, "hole_density_of_states_mass_mₑ": 4.6, "effective_density_of_valence_states_at_300_K_per_cm3": 2.5e+20, "distance_to_the_next_valence_band_of_its_spin_eV": 0.03}, "structure": {"cell": {"a": 5.564, "c": 14.193}, "sites": [["Bi", "3a", 0, 0, 0], ["Bi", "3a", 0, 0, 0.4926], ["Zn", "3a", 0, 0, 0.2193], ["Fe", "3a", 0, 0, 0.7141], ["O", "9b", 0.0723, 0.7097, 0.2794], ["O", "9b", 0.0902, 0.3484, 0.7766]], "relaxed_in": "r²SCAN+U (U = 2.5 eV on Fe)", "starting_structure": "a calculated one from the Alexandria database"}, "ground_state": {"method": "r²SCAN+U", "program": "dft", "energy_above_hull_meV_per_atom": 88, "magnetic_order": "antiferromagnetic", "kind_of_order_is_decided_in_this_method": false}, "notes_on_the_results": {"notes": ["The gap of these bands, 0.26 eV, is well under HSE06's, 0.98, but HSE06 can overstate the gaps of such compounds, so either may be the nearer.", "The real crystal may be a metal, without these band edges.", "The magnetic cell is twice as large as the crystal's primitive cell. That folds the bands, so the next band can be the same one, brought from another wavevector.", "The remaining notes are on the crystal's structure and ground state.", "The magnetic order is undecided, since the states that were compared may fill their orbitals differently.", "In its magnetic order, a distortion strains the crystal by up to 0.5% and shifts atoms by up to 0.02 Å, which is averaged out in the structure that is given."], "on_the_method": {"known_error": "We have no test on magnets or on bands as narrow as its electrons' and holes', whose masses depend strongly on the functional and the U, and whose real carriers often hop as small polarons."}}, "run_times": {"this_property": ["r²SCAN+U single point with band energies, 6 runs (20 atoms, 200 k-points, spin-polarised): from 76 s (bands at 114 k-points) to 2.6 min (bands at 320 k-points) on 16 vCPUs, summing to 12 min.", "BoltzTraP2, band interpolation and Boltzmann transport (20 atoms, 10 bands, 630 irreducible k-points): 16 s on 4 vCPUs (AMD EPYC).", "Together these used 3.1 vCPU-hours."]}}